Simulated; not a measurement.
{"formula": "Mg2Al3MoS8", "space_group": "R-3m", "property": "band gap", "method": {"name": "HSE06, without phonons or spin–orbit coupling", "program": "dft", "known_error": "In our one test on a magnet of a 4d or 5d metal HSE06's gap was about 2 eV wider than the measured one, and in 44 magnetic insulators of 3d metals it missed by 0.7 eV on average."}, "notes": ["Whether the gap is direct is judged in the zone of the magnetic cell, which is twice as large as the crystal's primitive cell and folds its bands.", "Excitations within a partly filled d shell can absorb light far below this gap.", "The remaining notes are on the crystal's structure and ground state.", "r²SCAN can choose the wrong magnetic order, or give one to a crystal that really has none."], "structure": {"cell": {"a": 7.205, "c": 18.006}, "sites": [["Mg", "6c", 0, 0, 0.3735], ["Al", "9d", 0.5, 0, 0.5], ["Mo", "3a", 0, 0, 0], ["S", "6c", 0, 0, 0.2381], ["S", "18h", 0.1527, 0.8473, 0.0901]], "relaxed_in": "r²SCAN", "starting_structure": "a calculated one from the Alexandria database"}, "values": {"band_gap_eV": 2.75, "gap_type": "indirect", "least_direct_gap_eV": 2.78}, "ground_state": {"method": "r²SCAN", "program": "dft", "energy_above_hull_meV_per_atom": 61, "band_gap_eV": 1.9, "magnetic_order": "antiferromagnetic"}, "run_times": {"this_property": ["HSE06 single point with band energies (28 atoms, 16 k-points, bands at 3 k-points, spin-polarised): 57 s on 16 vCPUs (AMD EPYC)."]}}